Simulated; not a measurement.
{"formula": "Zn3TeS2", "space_group": "Cc", "property": "Seebeck coefficient against doping and temperature", "of": {"carriers": "electrons"}, "method": {"name": "Boltzmann equation at a constant relaxation time, on HSE06's bands with spin–orbit coupling, as our own script fitted them to its levels and r²SCAN's", "program": "The DFT code and BoltzTraP2 26.3.1", "known_error": "In our only tests with gaps over 1 eV in r²SCAN, on three oxides and TiCoSb, whose gaps reach 2.2 eV, it fell short of all 14 measured coefficients, typically by a third."}, "notes": ["BoltzTraP2 interpolated the bands from 233 k-points that symmetry leaves distinct, and misses further points near the edges by about 1 meV.", "Each mass is that of one parabolic band with as many electrons and the same conductivity or Seebeck coefficient.", "The values without an axis are for grains of all orientations side by side. In so low a symmetry the axes are the conductivity's principal ones, which are found anew at each doping and temperature.", "While one sign of carrier conducts, the coefficient depends on how the relaxation time changes with energy, and not on its length. The second set of values has scattering in proportion to the density of states, which in doped crystals missed measurements by more, nearly always falling short, and sometimes had the wrong sign.", "The highest power factor is sought among the dopings of 10¹⁷ to 10²¹ per cm³ that give the coefficient the carriers' own sign, and leave the Fermi level within 0.5 eV of the gap.", "Doping only moves the Fermi level in the static crystal's bands, which is crude at 10²¹ per cm³. Phonon drag and polarons are left out, and whether the crystal can be so doped or so heated isn't calculated.", "The remaining notes are on the crystal's structure and ground state.", "The gap in r²SCAN is typically 20 to 30% too narrow, by our tests."], "caution": "Some of these results are doubtful; see the notes after them.", "values": {"net_doping_per_cm3": [1e+18, 1e+19, 1e+20, 1e+21], "seebeck_coefficient_microvolt_per_K": {"300 K": [-269, -103, -27, null], "600 K": [-358, -174, -53, null], "900 K": [-413, -223, -80, null]}, "seebeck_coefficient_with_scattering_by_density_of_states_microvolt_per_K": {"300 K": [-220, -69, -9, null], "600 K": [-305, -126, -19, null], "900 K": [-356, -168, -33, null]}, "seebeck_coefficient_by_axis_microvolt_per_K": {"best conducting": {"300 K": [-268, -103, -27, null], "600 K": [-358, -174, -54, null], "900 K": [-413, -223, -82, null]}, "second": {"300 K": [-269, -104, -27, null], "600 K": [-359, -174, -53, null], "900 K": [-414, -224, -80, null]}, "third": {"300 K": [-269, -103, -26, null], "600 K": [-358, -174, -53, null], "900 K": [-413, -223, -79, null]}}, "conductivity_over_relaxation_time_1e18_per_ohm_m_s": {"300 K": [0.16, 1.5, 12, null], "600 K": [0.15, 1.4, 11, null], "900 K": [0.14, 1.4, 11, null]}, "conductivity_over_relaxation_time_by_axis_1e18_per_ohm_m_s": {"best conducting": {"300 K": [0.16, 1.5, 12, null], "600 K": [0.15, 1.5, 12, null], "900 K": [0.14, 1.4, 12, null]}, "second": {"300 K": [0.16, 1.5, 12, null], "600 K": [0.15, 1.4, 11, null], "900 K": [0.14, 1.4, 11, null]}, "third": {"300 K": [0.15, 1.5, 11, null], "600 K": [0.15, 1.4, 11, null], "900 K": [0.14, 1.3, 11, null]}}, "fermi_level_above_the_conduction_band_bottom_eV": {"300 K": [-0.01, 0.09, 0.39, null], "600 K": [-0.08, 0.06, 0.38, null], "900 K": [-0.18, 0.02, 0.37, null]}, "conductivity_mass_in_electron_masses": {"300 K": [0.18, 0.19, 0.24, null], "600 K": [0.19, 0.2, 0.25, null], "900 K": [0.2, 0.21, 0.25, null]}, "seebeck_mass_in_electron_masses": {"300 K": [0.17, 0.17, 0.19, null], "600 K": [0.17, 0.18, 0.19, null], "900 K": [0.18, 0.18, 0.2, null]}, "highest_power_factor_over_relaxation_time_1e10_W_per_m_K2_s": {"300 K": 1.7, "600 K": 4.5, "900 K": 8.1}, "doping_at_that_power_factor_per_cm3": {"300 K": 6e+18, "600 K": 2e+19, "900 K": 3e+19}, "seebeck_coefficient_at_that_power_factor_microvolt_per_K": {"300 K": -131, "600 K": -137, "900 K": -138}, "gap_of_these_bands_eV": 2.47}, "structure": {"cell": {"a": 6.892, "b": 11.947, "c": 6.883, "beta": 109.35}, "sites": [["Zn", "4a", 0, 0.0813, 0], ["Zn", "4a", 0.0364, 0.2355, 0.5024], ["Zn", "4a", 0.0448, 0.3992, 0.0326], ["Te", "4a", 0.4021, 0.0859, 0.1348], ["S", "4a", 0.4005, 0.2568, 0.6369], ["S", "4a", 0.4021, 0.4171, 0.1359]], "relaxed_in": "r²SCAN", "starting_structure": "a calculated one from the Alexandria database"}, "ground_state": {"method": "r²SCAN", "program": "dft", "energy_above_hull_meV_per_atom": 42, "magnetic_order": "none"}, "notes_on_the_results": {"notes": ["The bands are r²SCAN's, corrected by a fit to HSE06's own levels at 39 k-points. Near the edges the fit misses a point that is left out of it by about 2 meV, on average.", "The bands have a gap of 2.47 eV, against a gap of 1.95 eV in r²SCAN with spin–orbit coupling.", "Within 0.3 eV of their bottom, the conduction bands have minima at Γ (one valley).", "A null Seebeck coefficient at one doping is where the Fermi level would lie over 0.5 eV beyond the gap, which wasn't calculated."]}, "run_times": {"this_property": ["r²SCAN+SOC single point with band energies, 5 runs (12 atoms, 36 k-points): from 15 s (bands at 7 k-points) to 58 s (bands at 108 k-points) on 16 vCPUs (AMD EPYC), summing to 2.8 min.", "Gaussian-process model of a hybrid's correction to the bands, 3 runs: 1 to 2 s each on 4 vCPUs (Intel Xeon), summing to 5 s.", "HSE06+SOC single point with band energies, 2 runs (12 atoms, 20 k-points, light settings): 2.9 min (bands at 12 k-points) and 4.0 min (bands at 18 k-points) on 16 vCPUs (AMD EPYC).", "BoltzTraP2, band interpolation and Boltzmann transport (12 atoms, 12 bands, 233 irreducible k-points): 5 s on 4 vCPUs (Intel Xeon).", "BoltzTraP2, band interpolation and search for valleys (12 atoms, 12 bands, 233 irreducible k-points): 3 s on 4 vCPUs (Intel Xeon).", "Together these used 2.6 vCPU-hours."]}}